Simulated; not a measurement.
{"reaction": "[Ce(C₅H₇O₂)(H₂O)₆]³⁺ + H₂O ⇌ [Ce(C₅H₇O₂)(OH)(H₂O)₆]²⁺ + H⁺", "what": "Loss of a proton from Ce(IV) with 1 × acetylacetonate, at a net charge of +3", "ligand": {"name": "acetylacetonate", "as_a_neutral_molecule": "C₅H₈O₂", "SMILES_without_its_movable_protons,_and_with_its_donors_numbered": "CC(=[O:1])[CH-:3]C(C)=[O:2]"}, "about": "An equilibrium in water at 25 °C and infinite dilution, of the sort that decides what wet etches, cleans and polishes dissolve and keep in solution. A complex here has one central atom, and is given in its lowest form found, with whatever number of bound waters that has. Ions and ligands are crossed to fill series, so many of these species would really precipitate, polymerise or react further, or form too slowly to be seen, and none of that is considered.", "series": ["Loss of a proton from M(IV) with 1 × acetylacetonate, at a net charge of +3", "Loss of a proton from Ce(IV) with 1 × L, at a net charge of +3", "Loss of a proton from Ce(IV) with n × acetylacetonate, at a net charge of +4 − n", "Loss of a proton from Ce(IV) with 1 × acetylacetonate, at a net charge of q"], "method": {"solvent": "There are two models of the water, both inside a continuum. The fuller one gives each solute 12 explicit outer waters, beyond any that are bound to its centre. The other has no outer waters. The continuum has no hydrogen bonds, and hydrates small or highly charged ions too weakly, so without outer waters a reaction that neutralises charge is often too favourable by many powers of ten.", "structures": "The learned potential OrbMol-v2, with a cheap continuum and corrections from DFT, searched the number of bound waters, the donors, the protons' places, the shape and the conformation. The lowest forms were then relaxed in B3LYP-D4 by PySCF, in C-PCM water with SMD's radii, with def2-SVP on H to F, def2-TZVP on heavier atoms (less the main groups' f functions), and diffuse functions on N, chalcogens and halogens. They were ranked by their free energy in ωB97M-V, the main method, less 8 kJ/mol for each bound water, which is our estimate of its gain from outer waters. The lowest was given outer waters, as were any close second and any likely form with one or two more bound waters, which may last only among outer ones. The lowest of those was then taken, by that method and the potential's vibrations, or by DFT's own where those were in doubt. It's used in every method. The model with no outer waters uses the form from which that cluster was begun, which needn't be its own lowest. Except under its clusters, a species is described below as it is with no outer waters.", "outer_waters": "The learned potential searched about 250 arrangements of the outer waters on that form, and B3LYP-D4 relaxed the whole of the likeliest cluster in which the solute keeps its protons and ligands. Its vibrations are from one-sided differences of DFT's forces, less the potential's estimate of their anharmonic error. A solute X has the chemical potential of X(H₂O)₁₂, less that of (H₂O)₁₂ at a twelfth of the liquid's concentration. One minimum so stands for the liquid's many arrangements. Bound waters may come off as it relaxes, which leaves more than 12 outer ones, and those further ones are subtracted at water's own chemical potential. The solute's conformation isn't searched again among the waters, so it may keep an inner hydrogen bond that they would really open. A free ligand, or an ion with only water's ligands, usually has the mean of two or three independent searches. Any CCSD(T) value with outer waters is ωB97M-V's, plus what CCSD(T) changes in the reaction without them, in which each proton is for this counted as H₃O⁺ less H₂O. There is none if a species has another form among the waters.", "free_energies": "All methods share the terms for nuclear motion: a rigid rotor with B3LYP-D4's unscaled harmonic vibrations, from differences of its forces, with Grimme's free-rotor entropy for modes under about 100 cm⁻¹. Small imaginary wavenumbers, which waters' nearly free turns often give, count as real. The terms include the spin's multiplicity and the symmetry number, which for a complex and its clusters is that of its donors on the nearest ideal polyhedron, halved if it's chiral and its ligand isn't. A linear complex has the whole molecule's, if that is larger. Other forms, conformers and orbital degeneracy aren't counted. Solutes are at 1 mol/L, and water is the pure liquid.", "stand_ins": "So it searched again, with a closed-shell element standing in for the centre, for the forms and outer waters of [Ce(C₅H₇O₂)(H₂O)₆]³⁺, and for the forms and outer waters of [Ce(C₅H₇O₂)(OH)(H₂O)₆]²⁺. DFT relaxed both results with the real element, and the second was taken if it was clearly lower or a new form.", "energies": "Final energies are single points by PySCF, in the def2-TZVPD basis with density fitting, in SMD's continuum of water at 25 °C, with SMD18's radii for Br and I and at least 2 Å for each metal. Elements past Kr have def2's scalar-relativistic core potentials, and there is no other relativity, no spin–orbit coupling and no counterpoise correction. The second continuum is C-PCM, with 1.2 times the van der Waals radii (1.32 Å for H, and at least 2.4 Å for metals) and no surface tensions. The values in a vacuum are on the same structures. There most ions with two or more negative charges don't bind their last electrons, which only the basis holds in. Ce has def2-TZVP, with no diffuse functions.", "water": "With outer waters, a water molecule's chemical potential is the step from (H₂O)₁₂ to (H₂O)₁₃, by the means of about 16 searches of each. Without them, it's that of one molecule in the continuum, at 55.34 mol/L.", "protons": "With outer waters, the proton's chemical potential is calculated, as the step from (H₂O)₁₂ to H⁺(H₂O)₁₂. Without them it isn't calculated: its hydration free energy is −1112.5 kJ/mol, which Tissandier and colleagues derived from measurements (as given by Kelly, Cramer and Truhlar, J. Phys. Chem. B 111, 408).", "properties": "Charges, spins and Wiberg's bond orders are of ωB97M-V's orbitals in SMD, in intrinsic atomic orbitals that are built on the free atoms' Hartree–Fock orbitals. The frontier levels are that calculation's too, where the lowest empty one is often a diffuse state, and the dipole is about the centre of mass.", "tests": "Of 464 species that were searched again with twice the starts, 13 came out over 14 kJ/mol lower with outer waters, which is 2.5 powers of ten in a constant, and 13 as much higher. The largest fall was 25 kJ/mol. Of 925 searches of outer waters on ions that had several, 1 ended over 25 kJ/mol above their middle one, or the lower of two. Such a stray is left out, but wouldn't be noticed in a complex with a ligand, which nearly always has only one. In 189 reactions with no outer waters, ωB97M-V/def2-QZVPPD was 2.9 kJ/mol from the main method on average (4.2% of their free energies' mean size). In 189 reactions with no outer waters, ωB97M-V by Psi4 was 0.9 kJ/mol from the main method on average (1.3% of their free energies' mean size).", "runs": "The runs below include those on rival forms, whose warnings needn't apply to the forms that are used."}, "results": [{"model": "with 12 outer waters", "equation": "[Ce(C₅H₇O₂)(H₂O)₆]³⁺ + H₂O ⇌ [Ce(C₅H₇O₂)(OH)(H₂O)₆]²⁺ + H⁺", "known_error": "Against 183 pKa values of complexes and oxoacids that were measured, or follow from measured constants, ωB97M-V's values with 12 outer waters were 1.6 powers of ten off on average (26% of their mean size), with a mean error of −0.3. The other methods' average misses were: PBE0-D3(BJ) 2.2, r²SCAN-D4 2.6, CCSD(T) 2.1 (on 81). Between like-charged cases that differ only in the ion or the ligand, the 1548 changes were off by 55% of their measured mean size, and 90% of the 1221 of a power of ten or more had the right sign. Within one oxidation state, the 563 changes were off by 80% of their measured mean size, and 85% of the 362 of a power of ten or more had the right sign. The check of ωB97M-V, whose marks were 2 powers of ten, 50% and 85%, was missed. For the 15 with this case's charges, the mean error was −0.6, with a standard deviation of 1.4. Too few have this ion or this ligand to give an error for those.", "scatter": "Independent searches of one solute's outer waters scatter by about 6 kJ/mol, which here is a standard deviation of about 1.4 in the value.", "pKa": {"ωB97M-V": 2.5, "PBE0-D3(BJ)": 4.5, "r²SCAN-D4": 1.9}, "agreement": "The 3 methods agree in sign, and span 2.6, or 104% of ωB97M-V's value. They share the structures and the model of the water, whose errors aren't in that spread."}, {"model": "with no outer waters", "equation": "[Ce(C₅H₇O₂)(H₂O)₆]³⁺ + H₂O ⇌ [Ce(C₅H₇O₂)(OH)(H₂O)₆]²⁺ + H⁺", "known_error": "Against 184 pKa values of complexes and oxoacids that were measured, or follow from measured constants, ωB97M-V's values with no outer waters were 3.7 powers of ten off on average (61% of their mean size), with a mean error of −1.6. The other methods' average misses were: PBE0-D3(BJ) 3.7, r²SCAN-D4 3.6, LC-ωPBE-D3(BJ) 3.8, CCSD(T) 4.3 (on 98). Between like-charged cases that differ only in the ion or the ligand, the 1583 changes were off by 91% of their measured mean size, and 87% of the 1256 of a power of ten or more had the right sign. Within one oxidation state, the 564 changes were off by 118% of their measured mean size, and 85% of the 363 of a power of ten or more had the right sign. The check of ωB97M-V, whose marks were 2 powers of ten, 50% and 85%, was missed. For the 15 with this case's charges, the mean error was −6.8, with a standard deviation of 3.8. Too few have this ion or this ligand to give an error for those.", "pKa": {"ωB97M-V": -2.9, "PBE0-D3(BJ)": 1.1, "r²SCAN-D4": -1.1, "LC-ωPBE-D3(BJ)": 0.7}, "agreement": "The 4 methods differ in sign, and span 4.0, or 138% of ωB97M-V's value. They share the structures and the model of the water, whose errors aren't in that spread.", "in_another_continuum": {"ωB97M-V in C-PCM": -15.4}}], "free_energy's_parts_kJ_per_mol": {"ωB97M-V energy in a vacuum": 182.7, "ωB97M-V SMD solvation": 935.6, "the protons' cited hydration": -1112.5, "B3LYP-D4 nuclear motion, with spin and symmetry": -22.3, "total with no outer waters": -16.6, "ωB97M-V change to the model with outer waters": 31.1, "total with 12 outer waters": 14.5}, "species": [{"species": "[Ce(C₅H₇O₂)(H₂O)₆]³⁺", "spin": "singlet", "coordination_number": 8, "shape": "square antiprismatic", "bonds_to_the_centre": [{"donor": "carbonyl O of C₅H₇O₂", "B3LYP-D4_lengths_Å": [2.226, 2.228], "ωB97M-V_bond_orders": [0.81, 0.81]}, {"donor": "H₂O", "B3LYP-D4_lengths_Å": [2.468, 2.469, 2.473, 2.478, 2.486, 2.519], "ωB97M-V_bond_orders": [0.41, 0.41, 0.41, 0.41, 0.4, 0.38]}], "ωB97M-V_charges_e": {"Ce": 1.54, "C₅H₇O₂": 0.04, "H₂O, on average": 0.24}, "most_positive_proton": {"on": "O", "ωB97M-V_charge_e": 0.442, "B3LYP-D4_bond_length_Å": 0.972}, "ωB97M-V_levels_eV": {"highest filled": -9.63, "lowest empty": -2.781}, "ωB97M-V_dipole_D": 8.91, "ωB97M-V_SMD_solvation_energy_kJ_per_mol": -1726.1, "B3LYP-D4_zero_point_energy_kJ_per_mol": 669.7, "symmetry_number": 1, "searched": {"relaxations by the learned potential": 660, "constitutions ranked by DFT": 90, "forms that DFT began to relax": 21}, "other_forms": [{"form": "[Ce(C₅H₇O₂)(H₂O)₇]³⁺", "spin": "singlet", "shape": "capped square antiprismatic", "donors": {"carbonyl O of C₅H₇O₂": 2, "H₂O": 7}, "free_energy_above_it_with_no_outer_waters_kJ_per_mol": {"ωB97M-V": 0.0, "PBE0-D3(BJ)": 6.2, "r²SCAN-D4": -2.1, "LC-ωPBE-D3(BJ)": 8.2}}, {"form": "[Ce(C₅H₇O₂)(H₂O)₈]³⁺", "spin": "singlet", "shape": "bicapped square antiprismatic", "donors": {"carbonyl O of C₅H₇O₂": 2, "H₂O": 8}, "free_energy_above_it_with_no_outer_waters_kJ_per_mol": {"ωB97M-V": 31.9, "PBE0-D3(BJ)": 41.8, "r²SCAN-D4": 24.5, "LC-ωPBE-D3(BJ)": 47.2}}], "B3LYP-D4_harmonic_wavenumbers_cm⁻¹": "12 30 52 57 73 75 85 89 94 101 109 113 119 122 133 137 145 146 152 160 169 174 185 204 219 231 241 248 256 263 270 287 309 335 339 359 385 402 419 428 480 488 496 512 525 550 562 564 661 665 821 960 965 1021 1025 1032 1040 1202 1302 1313 1349 1352 1414 1415 1426 1428 1534 1549 1558 1561 1563 1571 1573 1574 3036 3037 3113 3113 3169 3169 3240 3729 3733 3735 3736 3737 3740 3809 3814 3816 3817 3820 3821", "B3LYP-D4_atoms_Å": "Ce 0.000 0.000 0.000; C 0.997 3.453 -2.845; C 1.271 2.138 -2.186; O 0.341 1.675 -1.429; C 2.478 1.451 -2.395; C 2.753 0.197 -1.828; C 4.037 -0.519 -2.106; O 1.922 -0.403 -1.049; H 1.830 3.775 -3.481; H 0.077 3.367 -3.447; H 0.806 4.210 -2.067; H 3.224 1.899 -3.049; H 3.810 -1.506 -2.541; H 4.561 -0.698 -1.152; H 4.684 0.049 -2.785; O 0.918 -1.312 1.879; O -0.143 -2.263 -0.988; O -1.323 1.715 1.186; O -1.869 -1.165 1.223; O -1.989 0.097 -1.488; O 1.655 1.391 1.210; H 1.871 -1.200 2.034; H 0.758 -2.270 1.859; H -1.027 -2.638 -1.134; H 0.359 -2.417 -1.805; H -2.242 1.486 1.406; H -1.355 2.593 0.770; H -1.693 -2.071 1.528; H -2.720 -1.203 0.756; H -1.903 0.688 -2.254; H -2.318 -0.749 -1.836; H 2.286 1.865 0.642; H 1.278 2.059 1.807", "its_clusters_with_outer_waters": [{"hydrogen_bonds_given_to_the_outer_waters": 12, "hydrogen_bonds_taken_from_them": 2, "ωB97M-V_charge_on_them_e": 0.75, "B3LYP-D4_bonds_to_the_centre_Å": {"carbonyl O of C₅H₇O₂": [2.256, 2.264], "H₂O": [2.398, 2.437, 2.448, 2.474, 2.498, 2.498]}, "ωB97M-V_chemical_potential_less_that_with_no_outer_waters_kJ_per_mol": -38.9}], "the_first_cluster's_B3LYP-D4_atoms_Å": "Ce 0.000 0.000 0.000; C 0.776 4.097 -1.986; C 1.038 2.637 -1.772; O 0.383 2.073 -0.827; C 1.961 1.943 -2.572; C 2.259 0.584 -2.388; C 3.291 -0.102 -3.231; O 1.684 -0.139 -1.495; H 1.396 4.517 -2.787; H -0.290 4.234 -2.234; H 0.962 4.640 -1.045; H 2.490 2.491 -3.350; H 2.827 -0.963 -3.738; H 4.083 -0.500 -2.575; H 3.732 0.574 -3.974; O 1.512 -1.531 1.144; O -0.450 -2.130 -1.225; O -1.725 1.420 1.116; O -1.548 -1.338 1.391; O -1.668 0.413 -1.743; O 1.205 1.159 1.719; H 1.504 -1.428 2.127; H 1.349 -2.485 0.932; H -1.415 -2.285 -1.245; H -0.052 -2.904 -0.754; H -1.838 1.228 2.078; H -1.639 2.389 0.995; H -1.377 -2.273 1.678; H -1.874 -0.848 2.198; H -2.121 1.303 -1.708; H -2.384 -0.250 -1.659; H 1.292 0.664 2.572; H 0.979 2.111 1.921; O -4.374 0.783 0.372; H -3.456 1.029 0.619; H -4.248 -0.044 -0.133; O -3.280 -1.679 -0.765; H -2.859 -1.677 0.124; H -3.896 -2.427 -0.782; O -0.758 -1.087 5.265; H -0.701 -0.843 6.201; H -0.860 -2.069 5.245; O 0.654 3.731 2.162; H 0.509 3.958 3.093; H -0.189 3.950 1.710; O 1.440 -0.639 3.715; H 2.235 -0.664 4.268; H 0.673 -0.786 4.326; O -2.313 0.202 3.425; H -1.888 -0.214 4.210; H -3.293 0.103 3.484; O 0.711 -3.981 0.384; H 0.039 -4.168 1.084; H 1.201 -4.800 0.220; O -5.017 0.100 3.001; H -4.890 0.294 2.040; H -5.426 -0.778 3.030; O -3.064 2.704 -1.567; H -2.644 3.247 -0.869; H -3.815 2.280 -1.113; O -0.924 -3.817 4.953; H -1.653 -4.255 5.423; H -0.121 -4.262 5.271; O -1.697 4.167 0.586; H -2.352 4.721 1.040; H -1.243 4.760 -0.034; O -1.254 -3.896 2.221; H -1.121 -3.925 3.200; H -2.060 -4.407 2.050"}, {"species": "[Ce(C₅H₇O₂)(OH)(H₂O)₆]²⁺", "spin": "singlet", "coordination_number": 9, "shape": "tricapped trigonal prismatic", "bonds_to_the_centre": [{"donor": "carbonyl O of C₅H₇O₂", "B3LYP-D4_lengths_Å": [2.272, 2.359], "ωB97M-V_bond_orders": [0.69, 0.56]}, {"donor": "OH", "B3LYP-D4_lengths_Å": [2.109], "ωB97M-V_bond_orders": [1.22]}, {"donor": "H₂O", "B3LYP-D4_lengths_Å": [2.532, 2.563, 2.584, 2.592, 2.601, 2.633], "ωB97M-V_bond_orders": [0.35, 0.33, 0.32, 0.31, 0.3, 0.28]}], "ωB97M-V_charges_e": {"Ce": 1.36, "C₅H₇O₂": -0.2, "H₂O, on average": 0.18, "OH": -0.25}, "most_positive_proton": {"on": "O", "ωB97M-V_charge_e": 0.43, "B3LYP-D4_bond_length_Å": 0.971}, "ωB97M-V_levels_eV": {"highest filled": -9.178, "lowest empty": -1.834}, "ωB97M-V_dipole_D": 7.07, "ωB97M-V_SMD_solvation_energy_kJ_per_mol": -821.3, "B3LYP-D4_zero_point_energy_kJ_per_mol": 699.7, "symmetry_number": 0.5, "searched": {"relaxations by the learned potential": 440, "constitutions ranked by DFT": 60, "forms that DFT began to relax": 18}, "other_forms": [{"form": "[Ce(C₅H₇O₂)(OH)(H₂O)₅]²⁺", "spin": "singlet", "shape": "dodecahedral", "donors": {"carbonyl O of C₅H₇O₂": 2, "H₂O": 5, "OH": 1}, "free_energy_above_it_with_no_outer_waters_kJ_per_mol": {"ωB97M-V": -9.2, "PBE0-D3(BJ)": -14.9, "r²SCAN-D4": -6.6, "LC-ωPBE-D3(BJ)": -16.8}}, {"form": "[Ce(C₅H₇O₂)(OH)(H₂O)₄]²⁺", "spin": "singlet", "shape": "capped trigonal prismatic", "donors": {"carbonyl O of C₅H₇O₂": 2, "H₂O": 4, "OH": 1}, "free_energy_above_it_with_no_outer_waters_kJ_per_mol": {"ωB97M-V": -3.4, "PBE0-D3(BJ)": -15.1, "r²SCAN-D4": 0.8, "LC-ωPBE-D3(BJ)": -18.3}}], "B3LYP-D4_harmonic_wavenumbers_cm⁻¹": "19 33 41 57 74 78 81 86 100 104 107 115 117 129 132 135 140 152 157 158 162 171 177 185 188 198 201 208 214 219 224 231 238 242 254 323 336 360 369 374 396 414 418 432 457 462 465 474 481 511 519 527 569 656 671 812 957 962 1023 1025 1034 1041 1206 1294 1344 1354 1358 1420 1420 1429 1434 1543 1548 1549 1553 1560 1561 1563 1581 3034 3035 3110 3111 3160 3161 3230 3730 3745 3746 3751 3752 3755 3774 3823 3828 3829 3833 3835 3836", "B3LYP-D4_atoms_Å": "Ce 0.000 0.000 0.000; C -1.314 -1.911 4.012; C -1.041 -1.954 2.537; O -0.616 -0.861 2.010; C -1.240 -3.130 1.804; C -0.983 -3.240 0.422; C -1.196 -4.550 -0.283; O -0.566 -2.271 -0.297; H -2.056 -1.123 4.219; H -1.679 -2.872 4.395; H -0.388 -1.631 4.542; H -1.598 -4.012 2.332; H -0.245 -4.868 -0.742; H -1.918 -4.405 -1.103; H -1.558 -5.333 0.393; O 1.885 0.757 -1.610; O 1.971 -1.547 0.366; O -0.284 -0.712 -2.486; O -1.576 1.672 1.287; O -0.642 2.088 -1.340; O 1.336 1.211 1.094; O -2.530 -0.181 -0.489; H 2.761 0.832 -1.199; H 1.992 0.136 -2.349; H 1.912 -2.382 -0.124; H 2.846 -1.179 0.162; H -0.776 -0.092 -3.048; H -0.795 -1.538 -2.490; H -1.341 2.601 1.134; H -1.494 1.538 2.245; H -0.039 2.216 -2.091; H -1.535 2.066 -1.721; H 1.181 1.397 2.035; H -2.894 -1.070 -0.353; H -2.955 0.385 0.178", "forms_compared_with_outer_waters": {"about": "Each is from its own search, and as DFT left it. Their free energies are by ωB97M-V and the learned potential's vibrations, and are unsure by about 10 kJ/mol. ", "forms": [{"form": "[Ce(C₅H₇O₂)(OH)(H₂O)₆]²⁺", "spin": "singlet", "shape": "capped square antiprismatic", "donors": {"carbonyl O of C₅H₇O₂": 2, "H₂O": 6, "OH": 1}, "free_energy_kJ_per_mol": 0}, {"form": "[Ce(C₅H₇O₂)(OH)(H₂O)₅]²⁺", "spin": "singlet", "shape": "dodecahedral", "donors": {"carbonyl O of C₅H₇O₂": 2, "H₂O": 5, "OH": 1}, "free_energy_kJ_per_mol": 9}]}, "its_clusters_with_outer_waters": [{"hydrogen_bonds_given_to_the_outer_waters": 12, "hydrogen_bonds_taken_from_them": 7, "ωB97M-V_charge_on_them_e": 0.38, "B3LYP-D4_bonds_to_the_centre_Å": {"carbonyl O of C₅H₇O₂": [2.323, 2.381], "OH": [2.154], "H₂O": [2.491, 2.528, 2.535, 2.624, 2.631, 2.686]}, "ωB97M-V_chemical_potential_less_that_with_no_outer_waters_kJ_per_mol": -5.8}], "the_first_cluster's_B3LYP-D4_atoms_Å": "Ce 0.000 0.000 0.000; C -0.430 -1.687 4.343; C -0.394 -1.815 2.847; O -0.048 -0.764 2.193; C -0.695 -3.039 2.236; C -0.604 -3.268 0.849; C -0.832 -4.652 0.307; O -0.329 -2.358 -0.001; H -1.054 -0.822 4.619; H -0.814 -2.593 4.826; H 0.589 -1.484 4.711; H -0.956 -3.879 2.878; H 0.007 -4.932 -0.349; H -1.744 -4.651 -0.312; H -0.944 -5.396 1.105; O 1.575 0.642 -2.006; O 2.193 -1.258 0.184; O -0.707 -0.847 -2.234; O -1.539 1.519 1.592; O -1.013 2.041 -1.094; O 1.378 1.476 0.748; O -2.569 -0.533 -0.032; H 2.472 0.833 -1.653; H 1.697 -0.067 -2.689; H 2.212 -1.943 -0.533; H 2.958 -0.675 0.022; H -0.954 -0.193 -2.927; H -1.440 -1.502 -2.215; H -2.055 2.056 0.970; H -1.071 2.186 2.156; H -0.512 2.414 -1.856; H -1.917 1.862 -1.445; H 1.510 1.462 1.727; H -2.761 -1.375 -0.497; H -2.975 -0.586 0.867; O -1.625 0.944 -4.170; H -2.386 1.101 -3.574; H -1.000 1.683 -4.008; O -2.895 -2.495 -1.947; H -2.793 -3.459 -1.913; H -3.646 -2.335 -2.540; O 1.400 1.297 3.535; H 0.812 2.081 3.568; H 0.810 0.558 3.282; O -3.354 -0.299 2.569; H -2.733 0.457 2.459; H -4.224 0.104 2.707; O 3.764 1.049 -0.401; H 4.502 1.673 -0.344; H 3.026 1.418 0.146; O 0.972 4.174 0.652; H 0.310 4.387 -0.024; H 1.128 3.201 0.553; O 1.787 -3.068 -1.813; H 1.802 -2.497 -2.615; H 0.874 -3.000 -1.476; O -0.254 3.473 3.002; H 0.158 3.919 2.221; H -0.772 4.144 3.469; O -3.455 1.188 -2.002; H -4.256 1.701 -1.816; H -3.358 0.545 -1.261; O 0.398 2.671 -3.342; H 0.906 3.470 -3.549; H 1.031 2.011 -2.965; O 1.886 -1.269 -3.927; H 1.129 -1.212 -4.568; H 2.693 -1.229 -4.461; O -0.242 -1.011 -5.611; H -0.838 -0.379 -5.152; H -0.757 -1.827 -5.698"}], "run_times": ["a search by a learned potential (OrbMol-v2, with a cheap continuum), with single points by B3LYP-D4 in C-PCM water in PySCF (39 atoms): 1,371 s on 16 vCPUs (AMD EPYC).", "relaxation of the likeliest forms by B3LYP-D4 in C-PCM water, in PySCF, 5 runs (35 to 39 atoms): 1,755 to 3,811 s each on 16 vCPUs (AMD EPYC, Intel Xeon).", "a search by a learned potential, with no result as it ran out of memory: 1,684 s on 16 vCPUs (AMD EPYC).", "a search by a learned potential (OrbMol-v2, with a cheap continuum), with single points and forces by B3LYP-D4 in C-PCM water in PySCF (42 atoms): 1,290 s on 32 vCPUs (AMD EPYC).", "a search by a learned potential (OrbMol-v2, with a cheap continuum and a closed-shell stand-in for the centre), with single points and forces by B3LYP-D4 in C-PCM water in PySCF, 2 runs (38 to 42 atoms): 2,232 to 3,040 s each on 16 vCPUs (AMD EPYC).", "a search by a learned potential (OrbMol-v2, with a cheap continuum), with single points by B3LYP-D4 in C-PCM water in PySCF (3 atoms): 18 s on 8 vCPUs (AMD EPYC).", "relaxation of the likeliest forms by B3LYP-D4 in C-PCM water, in PySCF (3 atoms): 17 s on 4 vCPUs (AMD EPYC).", "vibrations by B3LYP-D4 in C-PCM water, in PySCF (3 atoms): 5 s on 4 vCPUs (AMD EPYC).", "def2-TZVPD single points in PySCF, in four functionals in SMD water, and in ωB97M-V also in C-PCM and a vacuum (3 atoms): 11 s on 4 vCPUs (AMD EPYC).", "def2-TZVPD single points in PySCF, in four functionals in SMD water, and in ωB97M-V also in C-PCM and a vacuum, 10 runs (26 to 36 atoms): 1,150 to 2,636 s each on 8 vCPUs (AMD EPYC, Intel Xeon).", "def2-TZVPD single points in PySCF, in four functionals in SMD water, and in ωB97M-V also in C-PCM and a vacuum, 3 runs (39 atoms): 1,182 to 1,502 s each on 16 vCPUs (AMD EPYC, Intel Xeon).", "vibrations by B3LYP-D4 in C-PCM water, in PySCF, 6 runs (32 to 39 atoms): 1,833 to 2,886 s each on 32 vCPUs (AMD EPYC, Intel Xeon).", "a search of outer waters by a learned potential (OrbMol-v2, with a cheap continuum), 4 runs (68 to 72 atoms): 971 to 2,098 s each on 32 vCPUs (AMD EPYC, Intel Xeon).", "relaxation with outer waters by B3LYP-D4 in C-PCM water, in PySCF, 8 runs (68 to 72 atoms): 2,399 to 4,014 s each on 32 vCPUs (AMD EPYC, Intel Xeon).", "a search of outer waters by a learned potential (OrbMol-v2, with a cheap continuum), with a closed-shell stand-in for the centre, 4 runs (68 to 72 atoms): 1,844 to 2,848 s each on 32 vCPUs (AMD EPYC, Intel Xeon).", "def2-TZVPD single points in PySCF, in three functionals in SMD water, 4 runs (68 to 72 atoms): 1,560 to 2,335 s each on 60 vCPUs (AMD EPYC, Intel Xeon).", "vibrations with outer waters by B3LYP-D4 in C-PCM water, in PySCF, 11 runs (69 to 71 atoms): 3,134 to 8,119 s each on 32 vCPUs (AMD EPYC, Intel Xeon).", "a search by a learned potential (OrbMol-v2, with a cheap continuum), with single points and forces by B3LYP-D4 in C-PCM water in PySCF (38 atoms): 1,493 s on 16 vCPUs (AMD EPYC).", "vibrations by B3LYP-D4 in C-PCM water, in PySCF (29 atoms): 3,260 s on 16 vCPUs (Intel Xeon)."]}